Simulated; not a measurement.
{"formula": "Bi2Se2S", "space_group": "Pnma", "property": "Bader charges", "method": {"name": "r²SCAN+rVV10, with Bader's analysis of the density", "program": "our DFT code", "known_error": "In our tests on over 100 crystals, our DFT code's and VASP's mean charges of an element differed by 0.01 e in the median, and by about 0.3 e at most, in perchlorates, where our DFT code's match a calculation with all the electrons."}, "notes": ["Sites are numbered by element in the order of the structure's list, and are given only where an element's atoms differ by 0.05 e or more.", "A Bader charge is not an oxidation state: in a salt it's usually smaller, and in an alloy it also counts how the atoms share the space.", "Our own script averages the atoms' charges, and gives any maximum of the density on a bond between two like atoms of a non-metal or metalloid to those atoms.", "The values leave out spin–orbit coupling.", "The remaining notes are on the crystal's structure and ground state.", "Without spin–orbit coupling, the gap in r²SCAN+rVV10 of a compound of Pb, Bi or Po can be far wider than the real one, as it is in PbTe and Bi₂Te₃.", "With spin–orbit coupling a gap in r²SCAN+rVV10 is usually too narrow, so it needn't be nearer the real one than the gap without."], "caution": "The crystal's structure or ground state is in some doubt; see the notes after the results.", "structure": {"cell": {"a": 11.647, "b": 4.084, "c": 11.368}, "sites": [["Bi", "4c", 0.0131, 0.25, 0.1656], ["Bi", "4c", 0.3387, 0.25, 0.9626], ["Se", "4c", 0.0527, 0.25, 0.6336], ["Se", "4c", 0.2217, 0.25, 0.2994], ["S", "4c", 0.3815, 0.25, 0.5546]], "relaxed_in": "r²SCAN+rVV10", "starting_structure": "a calculated one from the Materials Project"}, "values": {"mean_charges_e": {"Bi": 1.21, "Se": -0.75, "S": -0.91}, "charges_of_unlike_sites_e": {"Bi1": 1.28, "Bi2": 1.14, "Se1": -0.78, "Se2": -0.72}, "mean_basin_volumes_Å3": {"Bi": 23.9, "Se": 30.1, "S": 27.3}}, "ground_state": {"method": "r²SCAN+rVV10", "program": "our DFT code", "energy_above_hull_meV_per_atom": 9, "magnetic_order": "none"}, "notes_on_the_results": {"notes": ["The remaining notes are on the crystal's structure and ground state.", "The crystal lies 9 meV per atom above another structure of this formula, one built by analogy with a form of Bi₂Te₂S, in space group R-3m.", "The ground state's band edges weren't searched for again with spin–orbit coupling, so its gap with that may be too wide."]}, "run_times": {"this_property": ["Our DFT code, r²SCAN+rVV10 single point with Bader charges (20 atoms, 84 k-points): 15 s on 16 vCPUs (AMD EPYC)."]}}